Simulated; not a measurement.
{"formula": "FeInF5", "space_group": "Immm", "property": "relaxed structure and formation energy", "method": {"name": "r²SCAN+U (U = 2.5 eV on Fe)", "program": "dft", "known_error": "On oxides and halides with a U in our tests, it missed measured formation enthalpies by 0.03 eV per atom and volumes by 1% on average. Its competing phases and elements may have used any of our builds. Put on one zero, their energies agreed within 0.13 meV per atom in nine of ten, but about one magnetic run in fifty ended in another state."}, "notes": ["A learned potential took the relaxation's first steps, and DFT finished it. No distortion of lower symmetry was looked for, except any that an order of spins or orbitals brings, so the crystal may be unstable against one.", "The hull is built from a list of measured and predicted phases of these elements, in the same method. Most of those were relaxed by a learned potential and then loosely by DFT, which in a few left the potential's cell as it was.", "The energies of the metals with a U, and of O₂, F₂ and Cl₂, each have a shift that is fitted to measured formation enthalpies.", "In our tests on fluorides of Cr and Co, the method favoured the metal's higher valence by about 0.2 eV per metal atom, which bears on the energy above the hull.", "A label such as F1 counts that element's sites, in the structure's order.", "The formation energy is relative to Fe's fitted energy, tetragonal In and F₂'s fitted energy.", "Our list of phases has no other structure of this formula, so none was compared.", "Its gap is called direct or indirect in the zone of the magnetic cell, which is twice as large as the crystal's primitive cell and folds its bands.", "In our tests on five chlorides and bromides, the gap in r²SCAN with a U was up to 1.5 eV too narrow. We have tested no fluoride, whose gap may be several eV too narrow.", "r²SCAN+U can choose the wrong magnetic order, or give one to a crystal that really has none."], "caution": "Some of these results are doubtful; see the notes after them.", "structure": {"cell": {"a": 4.01, "b": 6.6, "c": 7.988}, "sites": [["Fe", "2a", 0, 0, 0], ["In", "2c", 0.5, 0.5, 0], ["F", "2d", 0.5, 0, 0.5], ["F", "4h", 0, 0.3127, 0.5], ["F", "4i", 0, 0, 0.2383]], "relaxed_in": "r²SCAN+U (U = 2.5 eV on Fe)", "before_relaxation": {"source": "a calculated one from the Alexandria database", "space_group": "Immm", "cell": {"a": 4.066, "b": 6.71, "c": 8.099}, "sites": [["Fe", "2a", 0, 0, 0], ["In", "2c", 0.5, 0.5, 0], ["F", "2d", 0.5, 0, 0.5], ["F", "4h", 0, 0.3121, 0.5], ["F", "4i", 0, 0, 0.2387]]}}, "values": {"formation_energy_eV_per_atom": -2.611, "energy_above_hull_meV_per_atom": 88, "band_gap_eV": 2.48, "gap_is_direct": true, "least_direct_gap_eV": 2.48, "density_g_per_cm3": 4.17, "volume_Å3_per_atom": 15.1, "magnetic_order": "antiferromagnetic", "kind_of_order_is_decided_in_this_method": true, "net_moment_μB_per_formula_unit": 0.0, "dimensions_of_bonding": 3, "is_polar": false, "nearest_neighbours_Å": {"Fe–F": 1.9, "In–F": 2.0}, "neighbours": {"Fe": "6 F (2 at 1.90 and 4 at 2.36 Å, the nearest two 180° apart)", "In": "6 F (2 at 2.00, 2 at 2.06 and 2 at 2.09 Å) [InF₆ octahedron]", "F1": "2 In at 2.00 Å (180° apart)", "F2": "1 In at 2.06 Å and 2 Fe at 2.36 Å", "F3": "1 Fe at 1.90 Å and 1 In at 2.09 Å (Fe–F–In 180°)"}, "shortest_distances_of_other_pairs_Å": {"Fe–In": 3.86}, "lowest_mixture_of_other_formulas": [{"formula": "InF3", "space_group": "R-3c", "share_of_atoms": 0.571, "formation_energy_eV_per_atom": -2.82, "structure_is_from": "the Materials Project"}, {"formula": "FeF2", "space_group": "P4_2/mnm", "share_of_atoms": 0.429, "formation_energy_eV_per_atom": -2.537, "structure_is_from": "the Materials Project"}], "energy_above_that_mixture_meV_per_atom": 88}, "notes_on_the_results": {"notes": ["Through its 6 F, Fe shares edges with 2 Fe, and corners with 6 In. Through its 6 F, In shares corners with 6 Fe and 2 In (In–F–In 180°).", "The relaxed crystal is itself among the listed phases, one built by analogy.", "Occupations of the d shells' natural orbitals, out of 1 for each spin, with U = 2.5 eV on Fe: Fe, majority 1.00 × 4, 0.98 and minority 0.98, 0.10, 0.04, 0.03 × 2.", "The electrons with a U may settle in several states, and this is the lowest that a search found in this cell."]}, "run_times": {"relaxation_and_ground_state": ["The learned potential PET-OMat, first guess at the structure, which DFT may not use (7 atoms): 8 s on 4 vCPUs (AMD EPYC).", "r²SCAN+U single point, 13 runs: from 5 s (7 atoms, 96 k-points, light settings) to 12 s (14 atoms, 64 k-points, spin-polarised, light settings) on 4 vCPUs (AMD EPYC), summing to 2.0 min.", "r²SCAN+U search for the lowest filling of the orbitals, 2 runs (spin-polarised, light settings): 7 s (14 atoms, 18 k-points) and 15 s (7 atoms, 32 k-points) on 4 vCPUs (AMD EPYC).", "r²SCAN+U relaxation (7 atoms, 96 k-points, spin-polarised, 7 steps): 19 s on 4 vCPUs (AMD EPYC).", "r²SCAN+U relaxation, 2 runs (spin-polarised, 2 steps): 9 s (7 atoms, 360 k-points) and 15 s (14 atoms, 180 k-points) on 16 vCPUs (AMD EPYC).", "r²SCAN+U single point with band energies, 2 runs (14 atoms, 180 k-points, spin-polarised): 10 s (bands at 10 k-points) and 16 s (bands at 78 k-points) on 16 vCPUs (AMD EPYC).", "Together these used 25 vCPU-minutes."]}}